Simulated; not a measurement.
{"formula": "La5AgSn2", "space_group": "I4/mmm", "property": "Mössbauer parameters", "of": {"nucleus": "119Sn"}, "method": {"name": "r²SCAN", "program": "dft", "known_error": "In our tests its isomer shifts missed 27 measured ones by 0.12 mm/s on average, and its splittings were typically a quarter off, and too large for tin(II)."}, "notes": ["The parameters are for atoms at rest. Velocities are for the γ ray of 23.87 keV. The splitting has the sign of eQVzz, for the excited level's tabulated quadrupole moment Q of −132 mb (Stone, IAEA, INDC(NDS)-0833, 2021).", "The isomer shift is against CaSnO₃ or SnO₂, from the density at the nucleus by a straight line that is fitted to the measured shifts of 27 sites. How well it ranks similar crystals hasn't been tested.", "Spin–orbit coupling is left out, which can move the gradients at and beside Sn. In our tests it moved some heavy elements' by next to nothing, and Bi's in Bi₂Se₃ by over half."], "structure": {"cell": {"a": 7.282, "c": 9.237}, "sites": [["La", "2a", 0, 0, 0], ["La", "8f", 0.25, 0.25, 0.25], ["Ag", "2b", 0, 0, 0.5], ["Sn", "4c", 0, 0.5, 0]], "relaxed_in": "r²SCAN", "starting_structure": "a calculated one from the Alexandria database"}, "values": {"sites": {"Sn": {"isomer_shift_mm_per_s": 1.9, "quadrupole_splitting_mm_per_s": -0.74, "Vzz_1e21_V_per_m2": 8.59, "asymmetry": 0.45, "Vzz_axis": "at right angles to c (towards a neighbouring Ag)"}}}, "ground_state": {"method": "r²SCAN", "program": "dft", "energy_above_hull_meV_per_atom": 116, "magnetic_order": "none"}, "notes_on_the_results": {"notes": ["By Löwdin's projections, Sn's valence shell holds 1.39 s and 3.05 p electrons, of which the p orbital along the axis of Vzz holds 1.01 electrons, and the two across it 1.02 each on average. These counts move charge from anions to cations, so they compare only between sites with like neighbours, and to about 0.03 electron. In our tests an imbalance of under 0.2 electron followed the gradient poorly. In a few test crystals an s electron was worth about +3.6 mm/s of shift, and a p electron −0.4."]}, "run_times": {"this_property": ["r²SCAN single point with electric field gradients (8 atoms, 1,536 k-points): 15 s on 16 vCPUs (AMD EPYC).", "r²SCAN single point with electric field gradients (8 atoms, 9×9×9 k-mesh): 60 s on 4 vCPUs (Intel Xeon).", "r²SCAN single point (8 atoms, 7×7×7 k-mesh): 41 s on 4 vCPUs (Intel Xeon).", "Together these used 11 vCPU-minutes."]}}